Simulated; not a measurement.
{"formula": "Ni6Cu3Al", "space_group": "P2_1/m", "property": "magnetic ground state among collinear orders", "method": {"name": "r²SCAN", "program": "dft", "known_error": "On metals of V to Ni other than oxides and halides in our tests, it told rightly whether a magnet has a net moment or is an antiferromagnet in 82 of 96, made strong magnets' net moments 14% too large on average, and gave moments to 13 of 22 that have no magnetic order. Its competing phases and elements may have used any of our builds. Put on one zero, their energies agreed within 0.13 meV per atom in nine of ten, but about one magnetic run in fifty ended in another state."}, "notes": ["The moments are spins alone, and a site's is that within a sphere whose radius is about 0.4 of its atom's shortest bond.", "A label such as Ni1 counts that element's sites, in the structure's order.", "Moments that are too large can reverse the polarisation's sign, as they do in iron.", "In our tests r²SCAN made most magnetic metals' net moments too large, a few by over half. A weak moment can be several times too large, and even a large one may not be real."], "caution": "Some of these results are doubtful; see the notes after them.", "values": {"magnetic_order": "ferromagnetic", "kind_of_order_is_decided_in_this_method": false, "net_moment_μB_per_formula_unit": 2.01, "magnetisation_T": 0.21, "site_moments_μB": {"Ni1": 0.43, "Ni2": 0.61, "Ni3": 0.13, "Ni4": 0.48, "Ni5": 0.41, "Ni6": 0.17}, "spin_polarisation_at_fermi_level_percent": -56, "list_of_orders": [{"order": "parallel spins", "energy_meV_per_magnetic_atom": 0}, {"order": "spins opposed in none of the Ni4–Ni4 pairs at 2.53 Å, none of the Ni2–Ni2 pairs at 4.25 Å and all of the Ni5–Ni5 pairs at 4.26 Å (0.5 μB on only 4/5 of the Ni)", "energy_meV_per_magnetic_atom": 3.2}, {"order": "spins opposed in all of the Ni4–Ni4 pairs at 2.53 Å, none of the Ni5–Ni6 pairs at 3.63 Å, none of the Ni2–Ni2 pairs at 4.25 Å and all of the Ni5–Ni5 pairs at 4.26 Å", "energy_meV_per_magnetic_atom": 8.1}]}, "structure": {"cell": {"a": 7.719, "b": 3.579, "c": 7.945, "beta": 92.16}, "sites": [["Ni", "2e", 0.0469, 0.25, 0.4031], ["Ni", "2e", 0.1566, 0.25, 0.6948], ["Ni", "2e", 0.2445, 0.25, 0.9979], ["Ni", "2e", 0.4497, 0.25, 0.5996], ["Ni", "2e", 0.6461, 0.25, 0.2034], ["Ni", "2e", 0.8584, 0.25, 0.8032], ["Cu", "2e", 0.3456, 0.25, 0.299], ["Cu", "2e", 0.5529, 0.25, 0.9009], ["Cu", "2e", 0.7492, 0.25, 0.5024], ["Al", "2e", 0.9414, 0.25, 0.1125]], "relaxed_in": "r²SCAN", "starting_structure": "a calculated one from the Alexandria database"}, "ground_state": {"method": "r²SCAN", "program": "dft", "energy_above_hull_meV_per_atom": 68}, "notes_on_the_results": {"notes": ["By their coarse meshes of k-points, the list's energies can be several meV off.", "The polarisation is averaged over about 0.1 eV, and is negative since it favours the minority spin.", "The magnetic order is undecided, since the lowest states are too close to rank with confidence. One of them has opposed spins and no net moment, and the values are for another.", "This is the lowest state found from 43 collinear starts. The list's distances and energies, per magnetic atom, are from rougher runs with fewer k-points, on the structure relaxed from parallel spins. With the two compared states relaxed and with the full k-points, the best other state (spins opposed in none of the Ni4–Ni4 pairs at 2.53 Å, all of Ni5–Ni6 at 3.63 Å, none of Ni2–Ni2 at 4.25 Å and all of Ni5–Ni5 at 4.26 Å) lies 3.0 meV per magnetic atom higher. The list leaves out further states, from +9.2 up. The atoms that count as magnetic here are 2/3 of the Ni."]}}